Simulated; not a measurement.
{"formula": "HgZn2S3", "space_group": "Fdd2", "property": "effective masses", "method": {"name": "r²SCAN without spin–orbit coupling or phonons, as the bare bands' conductivity masses, averaged over each edge's carriers at 300 K", "program": "The DFT code and BoltzTraP2 26.3.1", "known_error": "In our tests against HSE06 with spin–orbit coupling, r²SCAN's mean masses were 8% off for the electrons of 12 semiconductors and 13% off for the holes of nine, which were mostly too light."}, "notes": ["A carrier's mass is the harmonic mean over directions.", "The distance to the next band is the least at one k-point, among the states within 0.1 eV of the edge.", "Spin–orbit coupling on its heavy atoms can change the masses markedly.", "The remaining notes are on the crystal's structure and ground state.", "The gap in r²SCAN is typically 20 to 30% too narrow, by our tests."], "structure": {"cell": {"a": 7.88, "b": 23.652, "c": 11.056}, "sites": [["Hg", "16b", 0.0033, 0.1707, 0], ["Zn", "8a", 0, 0, 0.4993], ["Zn", "8a", 0, 0, 0.9994], ["Zn", "16b", 0.0003, 0.165, 0.4996], ["S", "16b", 0.0012, 0.2584, 0.1338], ["S", "16b", 0.0161, 0.4207, 0.6224], ["S", "16b", 0.0174, 0.0824, 0.617]], "relaxed_in": "r²SCAN", "starting_structure": "a calculated one from the Alexandria database"}, "values": {"electron_mass_mₑ": 0.16, "electron_masses_by_direction_mₑ": {"along a": 0.16, "along b": 0.17, "along c": 0.17}, "electron_density_of_states_mass_mₑ": 0.16, "effective_density_of_conduction_states_at_300_K_per_cm3": 1.6e+18, "conduction_bottom_at": "Γ", "distance_to_the_next_conduction_band_eV": 1.35, "hole_mass_mₑ": 0.82, "hole_masses_by_direction_mₑ": {"along a": 0.62, "along c": 0.81, "along b": 1.2}, "hole_density_of_states_mass_mₑ": 1.6, "effective_density_of_valence_states_at_300_K_per_cm3": 5.1e+19, "valence_top_at": "Γ", "distance_to_the_next_valence_band_eV": 0.0}, "ground_state": {"method": "r²SCAN", "program": "dft", "energy_above_hull_meV_per_atom": 21, "magnetic_order": "none"}, "run_times": {"this_property": ["r²SCAN single point with band energies, 6 runs (24 atoms, 25 k-points): from 16 s (bands at 27 k-points) to 94 s (bands at 320 k-points) on 16 vCPUs (AMD EPYC), summing to 6.0 min.", "BoltzTraP2, band interpolation and Boltzmann transport (24 atoms, 5 bands, 644 irreducible k-points): 7 s on 4 vCPUs (AMD EPYC).", "Together these used 97 vCPU-minutes."]}}